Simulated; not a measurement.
{"formula": "ScIrCuSi2", "space_group": "I-4m2", "property": "optical response and colour of a metal", "method": {"name": "r²SCAN", "program": "dft", "known_error": "In our tests on 21 metals, its reflectance near 633 nm missed the measured one by 4 percentage points in the median, but by 19 to 28 in copper, TiN and AuAl₂, and in an earlier test by 38 in VN."}, "notes": ["The spectrum is that of independent particles, without local fields or spin–orbit coupling. The free electrons' damping isn't calculated, but taken as 0.1 eV. The transitions between bands are smeared by 0.1 eV, and their lifetimes, which would smooth peaks and dips, are left out.", "A reflectance is a flat surface's at normal incidence, and the colour is that of its mirror reflection in daylight. They and ε are means over polarisations. The film is free-standing and has that mean ε, and the sunlight is AM1.5G. The sphere is far smaller than the wavelength, and a value for a range is a mean over photon energy.", "r²SCAN puts the filled d bands of Cu too high, so any transitions from them begin too low, in a true metal by some tenths of an eV.", "The lowest plasmon is taken as the first energy at which ε₁ rises through zero with an ε₂ under 2, or under 5 if that zero is sharp. The strongest peak of energy loss can lie far higher. Over 8 eV ε₁ often grazes zero, so the plasmon can be many eV wide, and another zero could have counted. Its energy hasn't been tested against measurement."], "structure": {"cell": {"a": 3.897, "c": 9.95}, "sites": [["Sc", "2a", 0, 0, 0], ["Ir", "2c", 0, 0.5, 0.25], ["Cu", "2d", 0, 0.5, 0.75], ["Si", "4e", 0, 0, 0.3848]], "relaxed_in": "r²SCAN", "starting_structure": "a calculated one from the Open Quantum Materials Database"}, "values": {"unscreened_plasma_energy_of_free_electrons_eV": 4.5, "least_unscreened_plasma_energy_over_polarisations_eV": 3.99, "polarisation_of_plasmon_and_onset": "along c", "lowest_plasmon_eV": 18.27, "interband_onset_eV": null, "reflectance_percent": {"450 nm": 43, "550 nm": 52, "633 nm": 54, "650 nm": 54}, "permittivity_at_633_nm": {"ε1": -0.93, "ε2": 16}, "interband_ε2": {"0.5 eV": 64, "0.75 eV": 54, "1 eV": 38, "1.25 eV": 25, "1.5 eV": 20, "2 eV": 16, "3 eV": 10, "5 eV": 8.9}, "plasmonic_quality_−ε1/ε2_at_633_nm": 0.06, "colour_CIELAB": {"L*": 77, "a*": -1, "b*": 9, "C*": 9}, "sunlight_absorbed_by_an_opaque_piece_percent": 41, "daylight_through_a_10_nm_film_percent": 30, "width_of_hyperbolic_range_eV": 0.0, "absorption_of_a_small_sphere_in_water_um2_per_um3": {"400 to 700 nm": 20, "700 to 1350 nm": 5.9}, "mean_interband_ε2_from_800_to_2500_nm": 39}, "ground_state": {"method": "r²SCAN", "program": "dft", "energy_above_hull_meV_per_atom": 64, "magnetic_order": "none"}, "notes_on_the_results": {"notes": ["The free electrons' plasma energy is 4.50 eV (4.0 across c and 5.4 along c). The plasmon is given for light polarised along c, where the crystal conducts best. That polarisation's ε₁ first rises through zero at 2.69 eV, but with an ε₂ of 7.4 that is too damped to count as a plasmon. The lowest zero that is sharp, or has little loss, is the plasmon at 18.27 eV.", "For light polarised along c, the ε₂ of the transitions between bands is already over 1 at 0.3 eV, the lowest energy that is looked at, so no onset is given. A clear window, in which it stays under 1 just above the plasmon, is looked for only where the plasmon lies under 5 eV.", "At 633 nm, by axis, ε is 2.7 + 18i across c and −8.3 + 12i along c. Depending on the polarisation, it reflects 50% across c and 63% along c, a contrast of 13 points.", "The absorption of a small sphere of it in water has no strong, clear peak between 0.5 and 5 eV, but rises to 48 μm² per μm³ by 5 eV. The sphere's plasmon needs ε₁ near −3.5 and a small ε₂.", "From 5.32 eV to 6.26 eV, ε₁ is negative for one polarisation and positive for another, and that is the widest of several such stretches. But to count as hyperbolic it has to be larger in size than ε₂ in both, and no such range is 0.05 eV wide. Within that stretch it comes nearest at 5.86 eV, where ε is 1.5 + 7.2i across c and −1.6 + 7.4i along c."]}, "run_times": {"this_property": ["r²SCAN single point with independent-particle optics (5 atoms, 864 k-points, 63 bands, k·p interpolation between the k-points): 51 s on 4 vCPUs (AMD EPYC)."]}}